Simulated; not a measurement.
{"series": "X–H + H on an anion → bare X + H₂, in a cell of charge +1 (X is the site's own atom), at the dangling bond that H106 leaves in a stack of SiO₂ on Si(001) (model 3), and in stacks of the same bonding, by the channel's share of Ge", "what_changes": "the channel's share of Ge", "about": "These values are gathered from the members' own records, and the series may have further members that aren't given here. A pair of members is compared in the methods that have both. The methods disagree on it if two put it in opposite orders, each by more than any stated margin, and it's otherwise too close to tell if one is within that margin. Signs are counted likewise. A percentage is null where the mean size is within the margin. Agreement between methods doesn't show that they're right.", "quantities": [{"quantity": "the barrier from the start, in eV", "methods_and_checks": [{"for": ["25%: a dangling bond on Si, backed by two Si and one Ge (a centre of the Pb family), with Si₀.₇₅Ge₀.₂₅"], "about": "Plane-wave PAW DFT, with waves that fade out about a cutoff of 510 eV and end at 561, the one k-point (¼, ¼, ¼) and 0.01 eV of Gaussian smearing. A learned potential proposed each route, and r²SCAN and HSE06 each relaxed its ends and its elastic band, unless a member's note says otherwise. The other hybrids are single points on HSE06's path, and the other functionals on r²SCAN's. Each member has its own lowest route, so the partner atoms can differ, as well as what the series changes. A route has a start and an end. Each is this route's own local minimum, with the reactants or the products side by side, and their lowest form can lie well under it. A site alone was relaxed once from the clean stack's structure, with no search for lower forms. Against 10 measured activation energies of H₂'s reaction with dangling bonds and of the H's loss, with zero-point terms, HSE06 was 0.35 eV off on average (16% of their size). That missed our marks, but beat predicting no change between like cases. The others' mean misses were: HISS 0.36 eV (17%), r²SCAN 0.39 eV (18%). At the Si and Ge of a channel, its barriers counted from H₂ in the gas were on average 0.33 eV too low (21%), and its energies to free an H atom 0.48 eV too high (18%). Some of the measured barriers count from H₂ dissolved in the oxide, which could move that first error by 0.1 eV (6%) either way. Those are all in Si, SiGe, SiC or SiO₂, and no other material's, passivant's or step's energy was checked. On SiO₂ on strained Si₀.₇₅Ge₀.₂₅(001): The disorder of so small a cell leaves a built-in field of about 0.5 V/nm in the film, in HSE06, which shifts its levels with depth. The alloy's order has two planes of pure Si and two of half Ge in turn, which a trend with depth will follow. The three planes beside interface 2 have no Ge."}, {"for": ["50%: a dangling bond on Si, backed by two Si and one Ge (a centre of the Pb family), with Si₀.₅Ge₀.₅"], "about": "Plane-wave PAW DFT, with waves that fade out about a cutoff of 510 eV and end at 561, the one k-point (¼, ¼, ¼) and 0.01 eV of Gaussian smearing. A learned potential proposed each route, and r²SCAN and HSE06 each relaxed its ends and its elastic band, unless a member's note says otherwise. The other hybrids are single points on HSE06's path, and the other functionals on r²SCAN's. Each member has its own lowest route, so the partner atoms can differ, as well as what the series changes. A route has a start and an end. Each is this route's own local minimum, with the reactants or the products side by side, and their lowest form can lie well under it. A site alone was relaxed once from the clean stack's structure, with no search for lower forms. Against 10 measured activation energies of H₂'s reaction with dangling bonds and of the H's loss, with zero-point terms, HSE06 was 0.35 eV off on average (16% of their size). That missed our marks, but beat predicting no change between like cases. The others' mean misses were: HISS 0.36 eV (17%), r²SCAN 0.39 eV (18%). At the Si and Ge of a channel, its barriers counted from H₂ in the gas were on average 0.33 eV too low (21%), and its energies to free an H atom 0.48 eV too high (18%). Some of the measured barriers count from H₂ dissolved in the oxide, which could move that first error by 0.1 eV (6%) either way. Those are all in Si, SiGe, SiC or SiO₂, and no other material's, passivant's or step's energy was checked. For SiO₂ on strained Si₀.₅Ge₀.₅(001), the HSE06 barrier for electrons from Si₀.₅Ge₀.₅ into amorphous SiO₂, as a mean over its interfaces, is 0.70 eV (23%) under one laboratory's measurement. On SiO₂ on strained Si₀.₅Ge₀.₅(001): The disorder of so small a cell leaves a built-in field of about 0.5 V/nm in the film, in HSE06, which shifts its levels with depth."}], "members": [{"member": "25%: a dangling bond on Si, backed by two Si and one Ge (a centre of the Pb family), with Si₀.₇₅Ge₀.₂₅", "note": "In HSE06 the program warned that an end may lie above its minimum, which would make the barrier from it too low. In r²SCAN another route's start, with the reactants placed otherwise, lies 0.22 eV under this one's, so the barrier from there is that much higher.", "HSE06": 0.65, "HISS": 0.75, "r²SCAN": 0.54}, {"member": "50%: a dangling bond on Si, backed by two Si and one Ge (a centre of the Pb family), with Si₀.₅Ge₀.₅", "note": "In r²SCAN another route's start, with the reactants placed otherwise, lies 0.21 eV under this one's, so the barrier from there is that much higher.", "HSE06": 0.63, "HISS": 0.74, "r²SCAN": 0.51}], "agreement": {"margin": 0.05, "all methods": {"on_each_member's_sign": {"agree": 2, "disagree": 0}, "on_each_pair's_order": {"agree": 0, "disagree": 0, "too_close_to_tell": 1}}, "HISS against HSE06": {"on_each_member's_sign": {"agree": 2, "disagree": 0}, "on_each_pair's_order": {"agree": 0, "disagree": 0, "too_close_to_tell": 1}, "mean_difference": 0.105, "mean_absolute_difference_as_percent_of_the_mean_size": 16.4, "mean_absolute_difference_in_changes_between_members_as_percent_of_their_mean_size": null}, "r²SCAN against HSE06": {"on_each_member's_sign": {"agree": 2, "disagree": 0}, "on_each_pair's_order": {"agree": 0, "disagree": 0, "too_close_to_tell": 1}, "mean_difference": -0.115, "mean_absolute_difference_as_percent_of_the_mean_size": 18.0, "mean_absolute_difference_in_changes_between_members_as_percent_of_their_mean_size": null}}}, {"quantity": "the reverse barrier, in eV", "methods_and_checks": [{"for": ["25%: a dangling bond on Si, backed by two Si and one Ge (a centre of the Pb family), with Si₀.₇₅Ge₀.₂₅"], "about": "Plane-wave PAW DFT, with waves that fade out about a cutoff of 510 eV and end at 561, the one k-point (¼, ¼, ¼) and 0.01 eV of Gaussian smearing. A learned potential proposed each route, and r²SCAN and HSE06 each relaxed its ends and its elastic band, unless a member's note says otherwise. The other hybrids are single points on HSE06's path, and the other functionals on r²SCAN's. Each member has its own lowest route, so the partner atoms can differ, as well as what the series changes. A route has a start and an end. Each is this route's own local minimum, with the reactants or the products side by side, and their lowest form can lie well under it. A site alone was relaxed once from the clean stack's structure, with no search for lower forms. Against 10 measured activation energies of H₂'s reaction with dangling bonds and of the H's loss, with zero-point terms, HSE06 was 0.35 eV off on average (16% of their size). That missed our marks, but beat predicting no change between like cases. The others' mean misses were: HISS 0.36 eV (17%), r²SCAN 0.39 eV (18%). At the Si and Ge of a channel, its barriers counted from H₂ in the gas were on average 0.33 eV too low (21%), and its energies to free an H atom 0.48 eV too high (18%). Some of the measured barriers count from H₂ dissolved in the oxide, which could move that first error by 0.1 eV (6%) either way. Those are all in Si, SiGe, SiC or SiO₂, and no other material's, passivant's or step's energy was checked. On SiO₂ on strained Si₀.₇₅Ge₀.₂₅(001): The disorder of so small a cell leaves a built-in field of about 0.5 V/nm in the film, in HSE06, which shifts its levels with depth. The alloy's order has two planes of pure Si and two of half Ge in turn, which a trend with depth will follow. The three planes beside interface 2 have no Ge."}, {"for": ["50%: a dangling bond on Si, backed by two Si and one Ge (a centre of the Pb family), with Si₀.₅Ge₀.₅"], "about": "Plane-wave PAW DFT, with waves that fade out about a cutoff of 510 eV and end at 561, the one k-point (¼, ¼, ¼) and 0.01 eV of Gaussian smearing. A learned potential proposed each route, and r²SCAN and HSE06 each relaxed its ends and its elastic band, unless a member's note says otherwise. The other hybrids are single points on HSE06's path, and the other functionals on r²SCAN's. Each member has its own lowest route, so the partner atoms can differ, as well as what the series changes. A route has a start and an end. Each is this route's own local minimum, with the reactants or the products side by side, and their lowest form can lie well under it. A site alone was relaxed once from the clean stack's structure, with no search for lower forms. Against 10 measured activation energies of H₂'s reaction with dangling bonds and of the H's loss, with zero-point terms, HSE06 was 0.35 eV off on average (16% of their size). That missed our marks, but beat predicting no change between like cases. The others' mean misses were: HISS 0.36 eV (17%), r²SCAN 0.39 eV (18%). At the Si and Ge of a channel, its barriers counted from H₂ in the gas were on average 0.33 eV too low (21%), and its energies to free an H atom 0.48 eV too high (18%). Some of the measured barriers count from H₂ dissolved in the oxide, which could move that first error by 0.1 eV (6%) either way. Those are all in Si, SiGe, SiC or SiO₂, and no other material's, passivant's or step's energy was checked. For SiO₂ on strained Si₀.₅Ge₀.₅(001), the HSE06 barrier for electrons from Si₀.₅Ge₀.₅ into amorphous SiO₂, as a mean over its interfaces, is 0.70 eV (23%) under one laboratory's measurement. On SiO₂ on strained Si₀.₅Ge₀.₅(001): The disorder of so small a cell leaves a built-in field of about 0.5 V/nm in the film, in HSE06, which shifts its levels with depth."}], "members": [{"member": "25%: a dangling bond on Si, backed by two Si and one Ge (a centre of the Pb family), with Si₀.₇₅Ge₀.₂₅", "note": "In HSE06 the program warned that an end may lie above its minimum, which would make the barrier from it too low. In r²SCAN another route's start, with the reactants placed otherwise, lies 0.22 eV under this one's, so the barrier from there is that much higher.", "HSE06": 0.14, "HISS": 0.12, "r²SCAN": 0.34}, {"member": "50%: a dangling bond on Si, backed by two Si and one Ge (a centre of the Pb family), with Si₀.₅Ge₀.₅", "note": "In r²SCAN another route's start, with the reactants placed otherwise, lies 0.21 eV under this one's, so the barrier from there is that much higher.", "HSE06": 0.2, "HISS": 0.17, "r²SCAN": 0.41}], "agreement": {"margin": 0.05, "all methods": {"on_each_member's_sign": {"agree": 2, "disagree": 0}, "on_each_pair's_order": {"agree": 0, "disagree": 0, "too_close_to_tell": 1}}, "HISS against HSE06": {"on_each_member's_sign": {"agree": 2, "disagree": 0}, "on_each_pair's_order": {"agree": 0, "disagree": 0, "too_close_to_tell": 1}, "mean_difference": -0.025, "mean_absolute_difference_as_percent_of_the_mean_size": 14.7, "mean_absolute_difference_in_changes_between_members_as_percent_of_their_mean_size": 16.7}, "r²SCAN against HSE06": {"on_each_member's_sign": {"agree": 2, "disagree": 0}, "on_each_pair's_order": {"agree": 1, "disagree": 0}, "mean_difference": 0.205, "mean_absolute_difference_as_percent_of_the_mean_size": 120.6, "mean_absolute_difference_in_changes_between_members_as_percent_of_their_mean_size": 16.7}}}, {"quantity": "the reaction energy, in eV", "methods_and_checks": [{"for": ["25%: a dangling bond on Si, backed by two Si and one Ge (a centre of the Pb family), with Si₀.₇₅Ge₀.₂₅"], "about": "Plane-wave PAW DFT, with waves that fade out about a cutoff of 510 eV and end at 561, the one k-point (¼, ¼, ¼) and 0.01 eV of Gaussian smearing. A learned potential proposed each route, and r²SCAN and HSE06 each relaxed its ends and its elastic band, unless a member's note says otherwise. The other hybrids are single points on HSE06's path, and the other functionals on r²SCAN's. Each member has its own lowest route, so the partner atoms can differ, as well as what the series changes. A route has a start and an end. Each is this route's own local minimum, with the reactants or the products side by side, and their lowest form can lie well under it. A site alone was relaxed once from the clean stack's structure, with no search for lower forms. Against 10 measured activation energies of H₂'s reaction with dangling bonds and of the H's loss, with zero-point terms, HSE06 was 0.35 eV off on average (16% of their size). That missed our marks, but beat predicting no change between like cases. The others' mean misses were: HISS 0.36 eV (17%), r²SCAN 0.39 eV (18%). At the Si and Ge of a channel, its barriers counted from H₂ in the gas were on average 0.33 eV too low (21%), and its energies to free an H atom 0.48 eV too high (18%). Some of the measured barriers count from H₂ dissolved in the oxide, which could move that first error by 0.1 eV (6%) either way. Those are all in Si, SiGe, SiC or SiO₂, and no other material's, passivant's or step's energy was checked. On SiO₂ on strained Si₀.₇₅Ge₀.₂₅(001): The disorder of so small a cell leaves a built-in field of about 0.5 V/nm in the film, in HSE06, which shifts its levels with depth. The alloy's order has two planes of pure Si and two of half Ge in turn, which a trend with depth will follow. The three planes beside interface 2 have no Ge."}, {"for": ["50%: a dangling bond on Si, backed by two Si and one Ge (a centre of the Pb family), with Si₀.₅Ge₀.₅"], "about": "Plane-wave PAW DFT, with waves that fade out about a cutoff of 510 eV and end at 561, the one k-point (¼, ¼, ¼) and 0.01 eV of Gaussian smearing. A learned potential proposed each route, and r²SCAN and HSE06 each relaxed its ends and its elastic band, unless a member's note says otherwise. The other hybrids are single points on HSE06's path, and the other functionals on r²SCAN's. Each member has its own lowest route, so the partner atoms can differ, as well as what the series changes. A route has a start and an end. Each is this route's own local minimum, with the reactants or the products side by side, and their lowest form can lie well under it. A site alone was relaxed once from the clean stack's structure, with no search for lower forms. Against 10 measured activation energies of H₂'s reaction with dangling bonds and of the H's loss, with zero-point terms, HSE06 was 0.35 eV off on average (16% of their size). That missed our marks, but beat predicting no change between like cases. The others' mean misses were: HISS 0.36 eV (17%), r²SCAN 0.39 eV (18%). At the Si and Ge of a channel, its barriers counted from H₂ in the gas were on average 0.33 eV too low (21%), and its energies to free an H atom 0.48 eV too high (18%). Some of the measured barriers count from H₂ dissolved in the oxide, which could move that first error by 0.1 eV (6%) either way. Those are all in Si, SiGe, SiC or SiO₂, and no other material's, passivant's or step's energy was checked. For SiO₂ on strained Si₀.₅Ge₀.₅(001), the HSE06 barrier for electrons from Si₀.₅Ge₀.₅ into amorphous SiO₂, as a mean over its interfaces, is 0.70 eV (23%) under one laboratory's measurement. On SiO₂ on strained Si₀.₅Ge₀.₅(001): The disorder of so small a cell leaves a built-in field of about 0.5 V/nm in the film, in HSE06, which shifts its levels with depth."}], "members": [{"member": "25%: a dangling bond on Si, backed by two Si and one Ge (a centre of the Pb family), with Si₀.₇₅Ge₀.₂₅", "note": "In HSE06 the program warned that an end may lie above its minimum, which would make the barrier from it too low. In r²SCAN another route's start, with the reactants placed otherwise, lies 0.22 eV under this one's, so the barrier from there is that much higher.", "HSE06": 0.51, "HISS": 0.64, "r²SCAN": 0.2}, {"member": "50%: a dangling bond on Si, backed by two Si and one Ge (a centre of the Pb family), with Si₀.₅Ge₀.₅", "note": "In r²SCAN another route's start, with the reactants placed otherwise, lies 0.21 eV under this one's, so the barrier from there is that much higher.", "HSE06": 0.43, "HISS": 0.56, "r²SCAN": 0.1}], "agreement": {"margin": 0.05, "all methods": {"on_each_member's_sign": {"agree": 2, "disagree": 0}, "on_each_pair's_order": {"agree": 1, "disagree": 0}}, "HISS against HSE06": {"on_each_member's_sign": {"agree": 2, "disagree": 0}, "on_each_pair's_order": {"agree": 1, "disagree": 0}, "mean_difference": 0.13, "mean_absolute_difference_as_percent_of_the_mean_size": 27.7, "mean_absolute_difference_in_changes_between_members_as_percent_of_their_mean_size": 0.0}, "r²SCAN against HSE06": {"on_each_member's_sign": {"agree": 2, "disagree": 0}, "on_each_pair's_order": {"agree": 1, "disagree": 0}, "mean_difference": -0.32, "mean_absolute_difference_as_percent_of_the_mean_size": 68.1, "mean_absolute_difference_in_changes_between_members_as_percent_of_their_mean_size": 25.0}}}]}